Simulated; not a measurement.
{"formula": "Y2CuGa2", "space_group": "P4/mbm", "property": "optical response and colour of a metal", "method": {"name": "r²SCAN", "program": "dft", "known_error": "In our tests on 21 metals, its reflectance near 633 nm missed the measured one by 4 percentage points in the median, but by 19 to 28 in copper, TiN and AuAl₂, and in an earlier test by 38 in VN."}, "notes": ["The spectrum is that of independent particles, without local fields or spin–orbit coupling. The free electrons' damping isn't calculated, but taken as 0.1 eV. The transitions between bands are smeared by 0.1 eV, and their lifetimes, which would smooth peaks and dips, are left out.", "A reflectance is a flat surface's at normal incidence, and the colour is that of its mirror reflection in daylight. They and ε are means over polarisations. The film is free-standing and has that mean ε, and the sunlight is AM1.5G. The sphere is far smaller than the wavelength, and a value for a range is a mean over photon energy.", "r²SCAN puts the filled d bands of Cu too high, so any transitions from them begin too low, in a true metal by some tenths of an eV. These are the figures of the magnetic order that is given, and can change much with that order. The plasma energy and colour can be far off if the moments are false.", "The lowest plasmon is taken as the first energy at which ε₁ rises through zero with an ε₂ under 2, or under 5 if that zero is sharp. The strongest peak of energy loss can lie far higher. Over 8 eV ε₁ often grazes zero, so the plasmon can be many eV wide, and another zero could have counted. Its energy hasn't been tested against measurement."], "caution": "The crystal's structure or ground state is in some doubt; see the notes after the results.", "structure": {"cell": {"a": 6.824, "c": 4.485}, "sites": [["Y", "4g", 0.17, 0.67, 0], ["Cu", "2b", 0, 0, 0.5], ["Ga", "4h", 0.3637, 0.8637, 0.5]], "relaxed_in": "r²SCAN", "starting_structure": "a calculated one from the Alexandria database"}, "values": {"unscreened_plasma_energy_of_free_electrons_eV": 3.32, "least_unscreened_plasma_energy_over_polarisations_eV": 3.03, "polarisation_of_plasmon_and_onset": "across c", "lowest_plasmon_eV": 13.62, "interband_onset_eV": null, "reflectance_percent": {"450 nm": 44, "550 nm": 46, "633 nm": 55, "650 nm": 56}, "permittivity_at_633_nm": {"ε1": -4.6, "ε2": 15}, "interband_ε2": {"0.5 eV": 49, "0.75 eV": 40, "1 eV": 30, "1.25 eV": 30, "1.5 eV": 29, "2 eV": 14, "3 eV": 9.9, "5 eV": 8.3}, "plasmonic_quality_−ε1/ε2_at_633_nm": 0.31, "colour_CIELAB": {"L*": 75, "a*": 6, "b*": 4, "C*": 7}, "sunlight_absorbed_by_an_opaque_piece_percent": 43, "daylight_through_a_10_nm_film_percent": 33, "width_of_hyperbolic_range_eV": 0.0, "absorption_of_a_small_sphere_in_water_um2_per_um3": {"400 to 700 nm": 19, "700 to 1350 nm": 5.6}, "mean_interband_ε2_from_800_to_2500_nm": 34}, "ground_state": {"method": "r²SCAN", "program": "dft", "energy_above_hull_meV_per_atom": 126, "magnetic_order": "ferromagnetic", "kind_of_order_is_decided_in_this_method": false}, "notes_on_the_results": {"notes": ["The free electrons' plasma energy is 3.32 eV (3.5 across c and 3.0 along c). The plasmon is given for light polarised across c, where the crystal conducts best. That polarisation's ε₁ first rises through zero at 0.89 eV, but with an ε₂ of 36 that is too damped to count as a plasmon. The lowest zero that is sharp, or has little loss, is the plasmon at 13.62 eV.", "For light polarised across c, the ε₂ of the transitions between bands is already over 1 at 0.3 eV, the lowest energy that is looked at, so no onset is given. A clear window, in which it stays under 1 just above the plasmon, is looked for only where the plasmon lies under 5 eV.", "At 633 nm, depending on the polarisation, it reflects 58% across c and 49% along c, a contrast of 9 points.", "The absorption of a small sphere of it in water has no strong, clear peak between 0.5 and 5 eV, but rises to 59 μm² per μm³ by 5 eV. The sphere's plasmon needs ε₁ near −3.5 and a small ε₂.", "From 2.21 eV to 5.13 eV, ε₁ is negative for one polarisation and positive for another, and that is the widest of several such stretches. But to count as hyperbolic it has to be larger in size than ε₂ in both, and no such range is 0.05 eV wide. Within that stretch it comes nearest at 3.24 eV, where ε is −3.6 + 9.6i across c and 6.3 + 9.2i along c.", "The remaining notes are on the crystal's structure and ground state.", "Another structure of this formula, one from Alexandria in space group C2/m, lies 110 meV per atom below the crystal.", "The magnetic order is undecided, since the lowest states are too close to rank with confidence. DFT often gives a metal weak moments that the real one lacks, so this one's may not be real."]}, "run_times": {"this_property": ["r²SCAN single point with independent-particle optics (10 atoms, 400 k-points, 200-point k-mesh for the optics, 148 bands, k·p interpolation between the k-points, spin-polarised): 89 s on 4 vCPUs (AMD EPYC)."]}}